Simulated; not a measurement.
{"film": "amorphous In–Al–Zn oxide (In:Al:Zn = 3:1:2)", "defect": "an oxygen vacancy", "series": "Oxygen vacancies in amorphous In–Al–Zn oxide (In:Al:Zn = 3:1:2), from site to site", "method": "Plane-wave PAW DFT in our DFT code, at the one k-point (¼, ¼, ¼) and at the film's own fixed lattice. r²SCAN found the structures, with the middle of a smooth cutoff at 330 eV in the searches and then at 540 eV. HSE06, DD-PBE0 and HISS are single points at those structures, at 510 eV. DD-PBE0 has 1/ε∞ = 0.274 of exact exchange, by the film's calculated ε∞, and HISS is a double range-separated hybrid. An even number of electrons was relaxed without spin, and then tested for a lower magnetic state in r²SCAN, but in the hybrids only at saddles with a narrow gap. \"HSE06, relaxed\" is no single point, but has each structure converged again in HSE06. At each charge DFT relaxed starting structures about the site, and for a full shell that stayed there a learned potential proposed more. The lowest form at the site was taken, which needn't be the lowest in the cell. Where hops were searched, it then settled, step by step, into any lower minimum that it reaches with its electrons kept, either over less than 0.2 eV or, if that minimum is no hop away, by a way no higher than its lowest hop. Values are for the settled form unless they say otherwise. A vacancy lies at that O site of the perfect film which is left over when all O are matched to those by the least movement, so it can move while trapped electrons stay on some of the same metals. An ionised one often settles at another site, and its main level then includes that move. Annealing, which wasn't done, would let an ionised one find lower sites and the glass close up further about it, and so raise its levels. Where no other start held two electrons, some moved metals or an O by 1 to 3 Å to make room for them, and how fast such a form arises is unknown. A formation energy has the Fermi level at the conduction edge, counts O from ½O₂ and H from ½H₂ at rest, and has Kumagai and Oba's correction for a charge's images. A level (q/q′) is the Fermi level at which those charges tie. Levels are counted from the same method's conduction edge in the perfect cell, with its atoms at rest, so a negative one is in the gap and a positive one in the band. That edge is at Γ, from a 2×2×2 mesh. Electrons that spread over more than a quarter of the atoms are the band's, and give no value. Atoms' shares and charges, lengths and harmonic wavenumbers are r²SCAN's. A free energy adds the ideal gas and three modes for each atom that comes or goes, and no other change in the film's vibrations or edges. To see whether the glass itself had relaxed, each full shell's form was undone, with any missing O put back in the best of up to 25 holes. A form one hop away wasn't, and may include such a gain. It's the end of one of the lowest few hops, and others may end lower. A metal counts as bonded to O and to H within 2.65 and 2.45 Å for In, 2.35 and 2.2 Å for Al and 2.5 and 2.25 Å for Zn. A bond to O is broken or made if it passes that by 0.15 Å on both sides. Coordinates are in Å from the O, the vacant site, the H or the middle of two H.", "film's_making": "The film is modelled by 6 cubic and periodic cells of 154 atoms, with no surface and no hydrogen of their own. They're fully oxidised (In at +3, Al at +3, Zn at +2), so no cation dopes them, and they have no carriers. A learned potential cooled each from a melt, at 30 K/ps from 1,900 to 700 K, at no pressure. Its cations began mixed at random, and cells so small can't show whether they would separate. r²SCAN relaxed the cells to zero pressure, though a cube keeps a shear stress, mostly of 1 to 2 GPa, and aged them: it put a vacancy (neutral, and +2) or a proton at each O, or a hydride beside each metal atom, relaxed, undid that and relaxed again, and kept forms that were over 0.04 eV lower with no O–O or metal–metal bond. A wider search can still find lower ones. A sputtered or ALD film isn't made so, and its structure may differ.", "known_errors": "A random sample of defects was repeated, across some tens of amorphous oxides of In or Sn with various other cations. At the same structures, 34 r²SCAN levels differed in VASP by 0.03 eV, and 70 formation energies by 0.05 (root mean squares; 2 and 4% of the gap). From each method's conduction edge, 136 levels lay on average 0.53 eV higher in r²SCAN than in the RPA with G₀W₀'s edge, and 0.38 higher in HSE06 (20 and 14% of G₀W₀'s gap). DD-PBE0's and HISS's differed from the RPA's by 2 and 4% of it (root mean squares), though their gaps are 19 and 23% wider. None of those was a one-electron level, or that of a hydroxyl's own search. The following tests are of the same methods in amorphous In–Ga–Zn oxides, and not in this film. At 34 sites r²SCAN's search was repeated with twice the effort and another seed. Of their 60 forms, 49 kept their energy within 0.05 eV. Seven came out lower, by up to 0.4 eV (about 30% of r²SCAN's gap), and four higher, by up to 0.75. Forms in five compositions were relaxed again in cells eight times as large, in r²SCAN at the lower cutoff and with no new search. Some bare vacancies then gave their electrons to the band, and fell by 0.4 to 1.5 eV (30% of r²SCAN's gap or more), so the small cell can hold forms that a film wouldn't. They were all three neutral ones whose filled level lay within 0.3 eV of the conduction edge, three of 13 from there to 0.7, and seven of nine at +1 within 0.6, but none of 13 deeper forms. With electrons kept at the defect, 39 levels moved by 0.05 eV (root mean square; 4% of that gap), and 81 formation energies by 0.06, but 20 others, in which more than five atoms move over 0.5 Å, by 0.18 (15%). Where the ionised vacancy barely stays at its site, how far it settles depends on the search. ", "lab_check": "Nothing that this method gives for defects in this film has been checked against measurements. Against six measured amorphous oxides with Sn or Mg, HSE06's gaps were on average 31% too narrow, and HISS's and DD-PBE0's 12 and 15% off (root mean squares). What follows is of the same method in oxides of In, Ga and Zn alone. We found no measured thermodynamic level or formation energy of this defect in an amorphous film, so those and their trends with composition are unchecked. In crystalline ZnO, each method makes the vacancy deep, with no stable +1 charge, as is observed. Its filled level's depth there was 32% (1.0 eV) less than its absorption peak's energy in HSE06, which misses our bar of 0.8 eV, and 9 to 11% less in DD-PBE0 and HISS. With no bar set, 53 neutral vacancies' filled levels in amorphous InGaZnO₄ were compared with the mean optical depths of states in two sorts of transistor, which were put down to vacancies only by comparison with DFT. On average HSE06's were 17 and 31% too shallow, DD-PBE0's 36 and 13% too deep, and HISS's within 15%. HSE06's gap of amorphous InGaZnO₄ is 21% under measured ones, and DD-PBE0's and HISS's are 8 to 9% over.", "cell": {"atoms": "In33 Al11 Zn22 O88", "side_Å": 12.48, "film's_density_g/cm³": 5.88}, "site": "cell 1, site 124 (In3Zn), an O that was chosen at random, apart from its cell's others", "that_O_in_the_perfect_film": {"its_metals_(and_how_many_O_each_has)": "Zn at 1.97 Å (4 O), In at 2.18 Å (6 O), In at 2.25 Å (6 O), In at 2.25 Å (6 O)", "Bader_charge_e": -1.31, "electron's_potential_energy_over_the_mean_at_O_eV": 0.26, "atoms_within_3.5_Å_xyz": "O 0.00 0.00 0.00; Zn 1.22 -1.09 -1.09; In -1.08 0.37 1.85; In -1.48 0.95 -1.39; In 1.37 1.78 0.22; O 1.96 0.85 -1.60; O -2.60 0.62 0.36; O -0.49 2.81 -0.67; O 0.17 2.22 1.96; O 0.15 -2.41 -2.06; O 2.63 0.93 1.69; O -0.08 -0.84 3.15; O 3.18 -1.12 -0.62; O -2.75 -0.80 -1.88"}, "cell's_gap_eV": {"r²SCAN": 1.4, "HSE06": 2.49, "DD-PBE0": 3.41, "HISS": 3.39, "HSE06, relaxed": 2.54}, "calculated_static_permittivity_in_the_correction": 13.8, "charges": [{"charge": "+2", "starting_structures": "27, of which 3 went to another place or bonding", "has_settled_at_another_O_site": {"its_metals_(and_how_many_O_each_has)": "Al at 1.88 Å (5 O), In at 2.11 Å (5 O), In at 2.13 Å (6 O), Zn at 2.14 Å (4 O)", "Bader_charge_e": -1.42, "electron's_potential_energy_over_the_mean_at_O_eV": 0.11}, "from_the_chosen_site_Å": 2.67, "film's_change": {"furthest_move": "O by 2.37 Å", "move_over_0.5_Å": "4 O and 1 Zn", "bonds_broken": "3 In–O, 1 Al–O and 1 Zn–O", "bonds_made": "4 In–O, 1 Al–O and 1 Zn–O"}, "atoms_within_3.5_Å_xyz": "O 0.72 -1.17 1.05; O 1.49 0.70 -1.16; In -0.37 0.73 1.87; Al 2.04 -0.57 0.04; Zn -0.85 -1.98 0.18; In -0.37 0.35 -2.21; O -1.89 -0.62 1.24; O -0.13 -1.64 -1.87; Zn 1.34 2.43 -0.24; O -2.26 0.87 -1.51; O 0.30 2.62 1.40; O 2.90 0.55 1.06; Zn -1.73 2.80 -0.70", "formation_energy_eV": {"r²SCAN": 2.37, "HSE06": 2.57, "DD-PBE0": 3.41, "HISS": 3.69, "HSE06, relaxed": 2.58}, "of_which_the_images'_correction_in_r²SCAN_eV": 0.47, "formation_energy_at_the_chosen_site,_before_it_settles_eV": {"r²SCAN": 3.05, "HSE06": 3.15, "DD-PBE0": 3.97, "HISS": 4.19, "HSE06, relaxed": 3.2}}, {"charge": "+1", "starting_structures": "7, of which 6 gave electrons to the conduction band", "trapped_electrons": {"of_the_highest_filled_level": "In with 4 O has 28% (and gains 0.45 e)"}, "film's_change": {"furthest_move": "In by 2.16 Å", "move_over_0.5_Å": "2 In, 2 O and 1 Zn", "bonds_broken": "4 In–O", "bonds_made": "3 In–O, 1 Al–O and 1 Zn–O"}, "trapped_electrons'_Kohn–Sham_level_eV": {"r²SCAN": -0.35, "HSE06": -0.77, "DD-PBE0": -1.57, "HISS": -1.21}, "formation_energy_eV": {"r²SCAN": 5.61, "HSE06": 5.67, "DD-PBE0": 6.16, "HISS": 6.66}, "of_which_the_images'_correction_in_r²SCAN_eV": 0.12}, {"charge": "0", "starting_structures": "74, of which 49 gave electrons to the conduction band and 5 went to another place or bonding", "trapped_electrons": {"of_the_highest_filled_level": "In with 3 O has 22% (and gains 0.92 e), Zn with 3 O has 12% (and gains 0.26 e)", "closest_of_those_metals": "In–Zn at 2.83 Å, against 4.02 in the perfect film"}, "film's_change": {"furthest_move": "In by 1.08 Å", "move_over_0.5_Å": "1 In, 2 Zn and 1 O", "bonds_broken": "3 In–O and 2 Zn–O", "bonds_made": "1 In–O, 1 Al–O and 3 Zn–O"}, "atoms_within_3.5_Å_xyz": "In -0.26 -0.11 1.30; Zn 1.24 -1.11 -0.88; O -2.13 0.41 0.38; In -1.66 1.02 -1.56; In 1.63 1.94 0.23; O 1.91 0.78 -1.51; O -0.34 2.62 -0.62; O 0.34 2.00 1.91; O 0.14 -2.32 -2.00; O -0.51 -0.65 3.30; O 2.83 0.98 1.66; O 3.24 -1.13 -0.58", "trapped_electrons'_Kohn–Sham_level_eV": {"r²SCAN": -1.03, "HSE06": -1.69, "DD-PBE0": -2.53, "HISS": -2.27, "HSE06, relaxed": -1.73}, "formation_energy_eV": {"r²SCAN": 4.08, "HSE06": 3.78, "DD-PBE0": 3.83, "HISS": 4.22, "HSE06, relaxed": 3.78}}], "level_(+2/0)_from_the_conduction_edge_eV": {"r²SCAN": 0.86, "HSE06": 0.61, "DD-PBE0": 0.21, "HISS": 0.26, "HSE06, relaxed": 0.6}, "stable_charge_at_the_conduction_edge,_before_any_hop": {"r²SCAN": "+2", "HSE06": "+2", "DD-PBE0": "+2", "HISS": "+2", "HSE06, relaxed": "+2"}, "those_methods_agree_on_it": true, "levels_with_every_charge_at_the_chosen_site_eV": {"(+2/0)": {"r²SCAN": 0.51, "HSE06": 0.31, "DD-PBE0": -0.07, "HISS": 0.01, "HSE06, relaxed": 0.29}}, "notes": ["At charge +1, in relaxed HSE06, the electrons lie in the conduction band, so there is no value.", "At charge +1, in r²SCAN, the highest filled level lies over the conduction edge or within 0.6 eV of it, so in a larger cell the band may take its electrons.", "At charge +1, the program warns of gap_may_close in relaxed HSE06.", "At charge +1, relaxing in HSE06 led to another structure, with a move of 2.1 Å, so that has no value.", "At charge +1, the form given is a separate and much higher structure, and not the lowest charge's form with one electron fewer, so no level is taken from it.", "At charge 0, r²SCAN's search found a way under 0.2 eV high on which it gives electrons to the conduction band.", "At charge 0, the first starts gave no form, so further ones moved metals or an O by 1 to 3 Å, and how fast this one arises is unknown.", "At charge 0, a start in which the vacancy went to another site lay 0.8 eV lower in the search."], "note_on_the_runs": "A run of rough relaxations has up to four, with the time of all and the steps of the longest.", "run_times": ["rough r²SCAN relaxations of a search, in our DFT code, 50 runs (153 to 154 atoms): 96 to 1,458 s each on 4 vCPUs (AMD EPYC, AMD EPYC 9755, Intel Xeon).", "relaxations with a learned potential, and not DFT, 2 runs (153 atoms): 7 s each on one shared H100.", "r²SCAN relaxation and single point, in our DFT code, 5 runs (153 to 154 atoms): 128 to 314 s each on 8 vCPUs (AMD EPYC, AMD EPYC 9755).", "single points in HSE06, DD-PBE0, HISS, with the search for lower states, in our DFT code, 5 runs (153 to 154 atoms): 34 to 87 s each on one H100.", "HSE06 relaxation and single point, in our DFT code, 4 runs (153 to 154 atoms): 21 to 23 s each on one H100.", "HSE06 relaxation and single point, in our DFT code (153 atoms): 1,811 s on 16 vCPUs (Intel Xeon).", "the molecule O₂ in each method, in our DFT code (2 atoms): 195 s on 8 vCPUs (AMD EPYC).", "r²SCAN force constants by finite differences, in our DFT code (154 atoms): 302 s on 8 vCPUs (Intel Xeon).", "single points in r²SCAN, HSE06, DD-PBE0, HISS, with the search for lower states, in our DFT code (154 atoms): 97 s on one H100.", "single points in HSE06, with the search for lower states, in our DFT code (154 atoms): 32 s on one H100."]}